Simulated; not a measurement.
{"series": "P in place of Al at the dislocations of AlAs", "what_changes": "the dislocation", "about": "These values are gathered from the members' own records, and the series may have further members that aren't given here. A pair of members is compared in the methods that have both. The methods disagree on it if two put it in opposite orders, each by more than any stated margin, and it's otherwise too close to tell if one is within that margin. Signs are counted likewise. A percentage is null where the mean size is within the margin. Agreement between methods doesn't show that they're right.", "quantities": [{"quantity": "the binding energy at the best place found, with the Fermi level at mid-gap unless a note says otherwise, in eV (positive for attraction)", "methods_and_checks": ["Plane-wave PAW DFT, on periodic arrays of dislocations 1 to 4 nm apart. r²SCAN relaxed the structures, and the other methods are single points. This kind of calculation missed its small check against measurements. In Si, r²SCAN binds neutral O 44% and neutral B 90% more strongly than measured, and neutral Au 53% more weakly, though measurements average over sites. A weaker check of sites, mostly against images of nitride alloys, passed with 9 of 10: in eight cases in GaN, AlN and diamond (four from one experiment) r²SCAN puts the solute on the observed side of the core, as its size alone would, and in GaN it picks the dislocation that gathers more Al, but not the one that gathers more Mg. Binding energies in other hosts, and the charge levels, are unchecked."], "members": [{"member": "90° Shockley partial (Al core; double period)", "note": "Its charge is +2 at the core and +1 in the perfect crystal. The guest has left its site and is bonded to Al, as when it changes places with a neighbour, both at the core and in the perfect crystal. Its record lists doubts.", "r²SCAN": 2.07, "HSE06": 2.16, "dielectric-dependent r²SCAN hybrid": 2.19}, {"member": "90° Shockley partial (As core; double period)", "note": "Its charge is −2 at the core and +1 in the perfect crystal. The guest has left its site and is bonded to Al, as when it changes places with a neighbour, both at the core and in the perfect crystal. Its record lists doubts."}, {"member": "30° Shockley partial (Al core)", "note": "Its charge is +2 at the core and +1 in the perfect crystal. The guest has left its site and is bonded to Al, as when it changes places with a neighbour, both at the core and in the perfect crystal. Its record lists doubts.", "r²SCAN": 1.76, "HSE06": 1.88, "dielectric-dependent r²SCAN hybrid": 1.89}, {"member": "30° Shockley partial (As core)", "note": "Its charge is 0 at the core and +1 in the perfect crystal. The guest has left its site and is bonded to Al, as when it changes places with a neighbour, both at the core and in the perfect crystal.", "r²SCAN": 0.9, "HSE06": 0.84, "dielectric-dependent r²SCAN hybrid": 0.88}, {"member": "perfect 60° dislocation (Al core)", "note": "Its charge is 0 at the core and +1 in the perfect crystal. The guest has left its site and is bonded to Al, as when it changes places with a neighbour, both at the core and in the perfect crystal.", "r²SCAN": 3.25, "HSE06": 3.18, "dielectric-dependent r²SCAN hybrid": 3.32}, {"member": "perfect 60° dislocation (As core)", "note": "Its charge is +2 at the core and +1 in the perfect crystal. The guest has left its site and is bonded to Al, as when it changes places with a neighbour, both at the core and in the perfect crystal. Its record lists doubts.", "r²SCAN": 1.24, "HSE06": 1.42, "dielectric-dependent r²SCAN hybrid": 1.34}]}]}